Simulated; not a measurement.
{"formula": "NdBi2O4I", "space_group": "P4/mmm", "property": "dielectric response", "method": {"name": "r²SCAN perturbation theory, at 0 K", "program": "our DFT code", "known_error": "In our tests of r²SCAN on salts of Pb or Bi, without spin–orbit coupling, the static permittivity was typically 17% from the measured one and up to 68% (12 crystals), and no electronic permittivity under 10 was compared with a measurement, but no tested crystal had 4f in the core."}, "notes": ["The indices and the reflectance, at normal incidence, hold well below the gap and above the vibrations, and the polarisability is by Clausius and Mossotti's relation. A single permittivity is a mean over directions, and the single index and the reflectance follow from the mean electronic permittivity. The principal indices are listed lowest first, and the birefringence is their spread.", "Tensors have x along a and y in the plane of a and b, and a Born tensor is that of the atom at its site's listed position, with a row for each direction of the field.", "The listed frequencies are harmonic, at Γ and transverse, with each degenerate set given once. Stability away from Γ wasn't calculated.", "The remaining notes are on the crystal's structure and ground state.", "Nd is calculated as trivalent, with its 4f electrons held in the core, so their moment and levels are left out. Its PAW file is pslibrary's, regenerated with an added f projector that was set by agreement with VASP.", "The gap in r²SCAN is typically 20 to 30% too narrow, by our tests.", "With spin–orbit coupling a gap in r²SCAN is usually too narrow, so it needn't be nearer the real one than the gap without.", "The ground state's values with spin–orbit coupling are our DFT code's without it, plus the changes that VASP finds in r²SCAN, since our DFT code can't add it with our PAW files that hold 4f electrons in the core."], "caution": "The crystal's structure or ground state is in some doubt; see the notes after the results.", "structure": {"cell": {"a": 3.978, "c": 9.744}, "sites": [["Nd", "1a", 0, 0, 0], ["Bi", "2h", 0.5, 0.5, 0.2587], ["O", "4i", 0, 0.5, 0.1499], ["I", "1b", 0, 0, 0.5]], "relaxed_in": "r²SCAN", "starting_structure": "a measured one from the Crystallography Open Database"}, "values": {"static_permittivity": 30.1, "electronic_permittivity": 6.05, "ionic_permittivity": 24.1, "refractive_index": 2.46, "principal_refractive_indices": [2.309, 2.533, 2.533], "birefringence": 0.223, "reflectance_below_the_gap": 0.178, "electronic_polarisability_Å3_per_formula_unit": 23.1, "static_permittivity_tensor": [[36.9, 0, 0], [0, 36.9, 0], [0, 0, 16.5]], "electronic_permittivity_tensor": [[6.41, 0, 0], [0, 6.41, 0], [0, 0, 5.33]], "born_charges_e": [{"site": "Nd", "mean": 4.46, "tensor": [[3.8, 0, 0], [0, 3.8, 0], [0, 0, 5.79]]}, {"site": "Bi", "mean": 4.58, "tensor": [[5.42, 0, 0], [0, 5.42, 0], [0, 0, 2.91]]}, {"site": "O", "mean": -2.94, "tensor": [[-4.12, 0, 0], [0, -2.26, 0], [0, 0, -2.45]]}, {"site": "I", "mean": -1.86, "tensor": [[-1.88, 0, 0], [0, -1.88, 0], [0, 0, -1.83]]}], "infrared_active_frequencies_cm-1": [51, 67, 105, 196, 254, 394, 422], "permittivity_that_each_adds": [9.39, 2.51, 1.57, 0.04, 9.15, 1.18, 0.24], "other_optical_frequencies_cm-1": [57, 116, 257, 300, 402, 437, 514], "highest_polar_longitudinal_frequency_cm-1": 511}, "ground_state": {"method": "r²SCAN", "program": "our DFT code", "energy_above_hull_meV_per_atom": 0, "magnetic_order_without_4f_moments": "none"}, "notes_on_the_results": {"notes": ["Of the 24.1 that the ions add to the mean permittivity, 9.39 comes from the vibration at 51 cm⁻¹ (kinetic energy 82% I and 16% Bi), 9.15 from that at 254 cm⁻¹ (87% O and 10% Nd) and 2.51 from that at 67 cm⁻¹ (82% I). The polar vibrations' mean frequency, weighted by what each adds and taken over inverse squares, is 74 cm⁻¹.", "The lowest optical vibration's kinetic energy is 82% I and 16% Bi, and the highest one's 96% O.", "The structure's symmetry forbids piezoelectricity.", "The remaining notes are on the crystal's structure and ground state.", "The ground state's band edges weren't searched for again with spin–orbit coupling, so its gap with that may be too wide."]}, "run_times": {"this_property": ["Our DFT code, r²SCAN DFPT Γ-point phonons, permittivity and Born charges with their ground state (8 atoms, 100 k-points, 400-point k-mesh for the field's response in a reduced basis, 864-point k-mesh for the sum of the electric susceptibility): 2.0 min on 16 vCPUs (AMD EPYC)."]}}